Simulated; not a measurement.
{"material": "amorphous SiO₂/largely crystalline HfO₂ with an oxide layer of 75% Sr and 25% Al", "family": "dipole layers between amorphous silica and largely crystalline hafnia", "design": {"dopant": "Al", "codopant": "Sr", "share": 75}, "added_cations_1e14_per_cm2": {"Al": 1.81, "Sr": 5.44}, "method": "Learned potentials made this structure. NEP89 quenched the two films, and PET-MAD relaxed them, and then, with every mass set to 25 u, melted the middle of the stack at 5000 K, held it at 3200 K for 4.5 ps, cooled it to 1400 K in 9 ps and then to 100 K, and relaxed it. r²SCAN at 500 eV (PAW, Γ point, dipole correction) then relaxed it for up to 12 steps, towards 0.12 eV/Å. Atoms tagged 0 stayed where the potentials put them, and those tagged 2 moved as one body. The undoped stacks' and crystalline oxides' values were calculated beforehand in the DFT code, with the same PAW files. A threshold shift is the vacuum step of a blank, which is the same stack with a layer of HfO₂, less this stack's.", "check_against_measurements": "This method missed its check: for six elements, differences between mean shifts were 0.32 V off, where 0.25 was allowed and predicting no change gives 0.44. That supports a large change's direction, and not its size. The other quantities are unchecked. Measured with Al alone, in other stacks: +40 mV for each 10¹⁴/cm² (Suarez-Segovia et al., IEEE Electron Device Letters), and +0.12 V for 0.56 nm of its oxide (Zheng et al., IEEE Transactions on Electron Devices, 2022). Measured with Sr alone, in other stacks: the most negative of five caps of unknown dose (Kirsch et al., Applied Physics Letters, 2008), whose shifts were 0.25 to 0.6 V in size (Sivasubramani et al., VLSI Symposium 2007).", "limits": "There is no silicon channel, gate metal or fixed charge, and the layer was put at the interface by hand. The potentials have no explicit long-range electrostatics. PET-MAD's energies favour large dipoles more than r²SCAN's do, so it probably exaggerates differences between layers. The slab's free faces can set its gap. The melt's height is fixed by an assumed volume for each oxide, which the added thickness mostly repeats.", "note": "This is one small glass. Its step scatters from glass to glass by 0.6 to 1.2 V, depending on the layer, so only the mean of many is a prediction. A state's shares are as the DFT code divides it among the atoms, and another division would give other shares.", "zero_of_the_shifts": "The blank only adds HfO₂ to HfO₂, which should shift nothing, yet its vacuum step lies 0.26 ± 0.05 V from that of the stack with no layer, for an unknown cause. So the zero of these shifts is unsure by about that much, and those from the blank were mostly more negative than the measured ones.", "threshold_shift_of_all_cells_V": {"mean": -0.864, "standard_error": 0.083, "cells": 128, "mean_from_the_stack_with_no_layer": -0.599}, "r2SCAN": {"vacuum_step_hafnia_less_silica_eV": 1.328, "slab_gap_eV": 3.064, "highest_filled_state_shares": {"Si": 0.0, "O": 0.95, "Hf": 0.05, "Sr": 0.0, "Al": 0.0}, "lowest_empty_state_shares": {"Si": 0.26, "O": 0.71, "Hf": 0.0, "Sr": 0.03, "Al": 0.0}, "threshold_shift_V": -2.289, "largest_force_left_eV_per_angstrom": 0.078, "dopants": {"Al": {"effective_coordination_number": 3.97, "oxygen_bond_angstrom": 1.771, "share_of_its_oxygens_on_Si": 0.12, "share_of_its_oxygens_on_Hf": 0.88}, "Sr": {"effective_coordination_number": 5.21, "oxygen_bond_angstrom": 2.507, "share_of_its_oxygens_on_Si": 0.38, "share_of_its_oxygens_on_Hf": 0.69}}, "Si_O_Si_bridges": 45, "oxygens_on_one_Si": 6, "O_O_bonds": 0}, "structure_from_the_learned_potentials": {"cell_angstrom": [10.5, 10.5, 29.0], "elements": "Si O Si O O Si Si O Si O O O O Si O Si O O O O Si O Si O O Si Si Si O O O O Si O O Si O O O Si O O O Si O Si O O O O O O O Si Si O O O O O O O Si Si Si O Si O O Si O O Hf Hf Hf Hf Hf O O O Hf Hf O Hf Hf O O O O O O Hf O O O O O O Hf Hf O Hf O O O O O O Hf O O O Hf O Hf O Hf Hf O O O O O Hf O Hf O O O O O Hf Hf O Hf Hf O O O O O O O O O O Sr O Sr Sr Sr O Sr O Al O O Sr O O Al", "tags": "11110010100100000000010111100001010100101010001010110011000111111111001122212222211122112112121211111212111212122212112122121212122112212111212211111111111111111", "positions_angstrom": [[7.149, 4.758, 9.116], [5.113, 2.142, 11.901], [1.058, 1.014, 11.619], [8.03, 0.947, 13.306], [0.617, 8.298, 5.781], [5.634, 7.336, 8.462], [6.141, 3.41, 11.587], [6.863, 6.361, 8.911], [0.3, 8.782, 11.947], [8.092, 10.269, 7.857], [0.619, 5.64, 5.917], [4.996, 7.974, 9.767], [3.835, 1.949, 5.291], [0.667, 4.243, 6.747], [4.625, 6.351, 7.636], [8.202, 0.136, 6.263], [4.425, 3.103, 7.532], [7.179, 9.641, 5.451], [0.771, 4.534, 8.345], [8.822, 2.155, 8.491], [4.677, 1.736, 8.371], [5.965, 3.967, 9.972], [8.435, 2.931, 7.125], [2.623, 8.978, 9.68], [5.52, 4.599, 12.426], [1.33, 5.837, 12.008], [3.909, 1.319, 11.198], [1.352, 7.004, 6.377], [7.817, 1.752, 6.14], [5.42, 7.312, 5.289], [9.778, 3.491, 6.425], [0.122, 8.946, 10.339], [3.579, 0.453, 5.934], [10.136, 1.743, 11.866], [2.006, 3.444, 6.314], [3.87, 8.74, 10.721], [9.753, 10.49, 5.782], [1.272, 7.04, 8.01], [3.81, 7.697, 11.9], [5.799, 8.831, 5.856], [4.271, 10.254, 11.196], [2.869, 7.014, 5.828], [2.514, 1.728, 12.011], [7.788, 0.97, 8.906], [6.238, 1.427, 8.695], [0.658, 9.84, 6.279], [8.354, 4.659, 10.166], [2.009, 0.063, 5.724], [9.87, 6.502, 9.767], [0.725, 9.852, 7.888], [8.069, 0.692, 10.497], [7.647, 2.922, 11.805], [3.978, 0.544, 7.512], [3.627, 3.347, 6.136], [8.575, 7.627, 13.359], [1.256, 0.729, 10.029], [5.976, 8.555, 7.449], [4.214, 4.76, 5.538], [7.401, 4.099, 7.648], [1.039, 7.411, 12.363], [9.377, 8.887, 12.68], [3.813, 1.93, 9.714], [9.162, 5.74, 11.045], [0.746, 5.987, 9.106], [8.483, 1.513, 11.892], [2.544, 5.09, 12.67], [1.204, 9.724, 9.41], [8.234, 6.64, 12.035], [4.566, 9.791, 5.373], [4.319, 6.324, 6.033], [10.367, 5.096, 11.925], [1.768, 5.884, 10.354], [6.873, 4.376, 22.179], [9.46, 2.623, 23.278], [4.21, 9.625, 23.27], [4.994, 0.952, 16.728], [9.462, 9.622, 23.275], [8.313, 0.876, 23.703], [5.464, 6.124, 21.694], [2.742, 6.125, 21.89], [1.626, 4.376, 22.181], [4.766, 5.767, 19.643], [4.057, 3.965, 19.684], [0.613, 2.616, 19.454], [9.459, 6.122, 23.277], [5.504, 4.378, 23.654], [7.231, 5.371, 15.107], [1.357, 4.34, 20.126], [0.254, 7.878, 23.643], [1.189, 7.894, 20.008], [7.317, 9.853, 17.995], [1.626, 7.876, 22.174], [5.261, 7.448, 15.761], [8.312, 4.376, 23.705], [0.264, 4.645, 15.442], [0.253, 4.371, 23.651], [5.013, 9.335, 17.37], [1.594, 1.091, 20.104], [9.148, 5.733, 16.018], [1.828, 4.778, 16.674], [6.031, 2.645, 15.145], [6.875, 7.871, 22.175], [2.335, 8.437, 16.774], [2.739, 2.628, 21.894], [9.604, 6.97, 14.401], [7.977, 4.549, 17.325], [0.373, 6.27, 17.317], [0.215, 2.618, 21.695], [5.33, 2.473, 19.607], [7.994, 6.122, 21.884], [6.872, 8.017, 20.08], [5.46, 2.634, 21.694], [6.876, 0.876, 22.176], [2.739, 9.626, 21.882], [3.921, 7.457, 17.261], [5.502, 0.877, 23.642], [8.407, 1.108, 18.052], [5.772, 9.51, 19.38], [8.313, 7.868, 23.703], [1.366, 3.218, 17.724], [7.989, 2.627, 21.889], [3.063, 7.879, 23.701], [6.038, 2.568, 17.707], [4.21, 2.627, 23.28], [2.759, 5.955, 18.292], [1.624, 0.875, 22.176], [3.753, 4.773, 15.841], [3.063, 0.874, 23.701], [9.32, 5.789, 19.401], [0.212, 9.627, 21.69], [5.504, 7.876, 23.646], [6.134, 4.388, 16.393], [6.783, 8.666, 16.121], [3.062, 4.379, 23.711], [4.211, 6.126, 23.28], [0.784, 6.1, 19.355], [5.462, 9.621, 21.687], [4.276, 7.89, 19.29], [4.416, 0.801, 18.874], [6.704, 4.334, 19.974], [0.219, 6.121, 21.697], [6.809, 0.889, 20.019], [0.253, 0.871, 23.649], [7.986, 9.623, 21.893], [6.3, 0.018, 15.387], [3.45, 1.41, 15.83], [2.292, 9.776, 18.918], [1.136, 10.1, 12.447], [3.694, 3.099, 14.079], [0.156, 8.767, 15.999], [4.054, 5.502, 10.677], [8.476, 7.695, 16.689], [5.332, 6.681, 13.611], [7.248, 8.179, 14.07], [8.257, 4.458, 19.06], [8.47, 1.431, 16.157], [9.09, 2.819, 19.094], [9.163, 8.617, 19.61], [10.041, 0.103, 18.298], [5.494, 5.784, 17.841], [7.307, 1.395, 14.842]]}, "structure_after_r2SCAN": {"cell_angstrom": [10.5, 10.5, 29.0], "elements": "Si O Si O O Si Si O Si O O O O Si O Si O O O O Si O Si O O Si Si Si O O O O Si O O Si O O O Si O O O Si O Si O O O O O O O Si Si O O O O O O O Si Si Si O Si O O Si O O Hf Hf Hf Hf Hf O O O Hf Hf O Hf Hf O O O O O O Hf O O O O O O Hf Hf O Hf O O O O O O Hf O O O Hf O Hf O Hf Hf O O O O O Hf O Hf O O O O O Hf Hf O Hf Hf O O O O O O O O O O Sr O Sr Sr Sr O Sr O Al O O Sr O O Al", "tags": "11110010100100000000010111100001010100101010001010110011000111111111001122212222211122112112121211111212111212122212112122121212122112212111212211111111111111111", "positions_angstrom": [[7.134, 4.751, 9.118], [5.13, 2.076, 11.852], [1.035, 0.988, 11.616], [8.02, 0.935, 13.317], [0.617, 8.298, 5.781], [5.634, 7.336, 8.462], [6.127, 3.371, 11.566], [6.863, 6.361, 8.911], [0.254, 8.754, 11.935], [8.092, 10.269, 7.857], [0.619, 5.64, 5.917], [5.004, 7.976, 9.759], [3.835, 1.949, 5.291], [0.667, 4.243, 6.747], [4.625, 6.351, 7.636], [8.202, 0.136, 6.263], [4.425, 3.103, 7.532], [7.179, 9.641, 5.451], [0.771, 4.534, 8.345], [8.822, 2.155, 8.491], [4.677, 1.736, 8.371], [5.953, 3.943, 9.945], [8.435, 2.931, 7.125], [2.64, 8.978, 9.614], [5.456, 4.54, 12.381], [1.281, 5.825, 12.014], [3.899, 1.275, 11.182], [1.352, 7.004, 6.377], [7.817, 1.752, 6.14], [5.42, 7.312, 5.289], [9.778, 3.491, 6.425], [0.141, 8.892, 10.314], [3.579, 0.453, 5.934], [10.121, 1.725, 11.862], [2.006, 3.444, 6.314], [3.845, 8.71, 10.694], [9.753, 10.49, 5.782], [1.272, 7.04, 8.01], [3.731, 7.639, 11.835], [5.799, 8.831, 5.856], [4.257, 10.213, 11.184], [2.869, 7.014, 5.828], [2.506, 1.685, 11.987], [7.788, 0.97, 8.906], [6.238, 1.427, 8.695], [0.658, 9.84, 6.279], [8.348, 4.627, 10.142], [2.009, 0.063, 5.724], [9.823, 6.489, 9.722], [0.725, 9.852, 7.888], [8.07, 0.68, 10.488], [7.636, 2.9, 11.78], [3.978, 0.544, 7.512], [3.627, 3.347, 6.136], [8.468, 7.647, 13.291], [1.229, 0.708, 10.023], [5.976, 8.555, 7.449], [4.214, 4.76, 5.538], [7.401, 4.099, 7.648], [0.987, 7.392, 12.376], [9.294, 8.881, 12.577], [3.796, 1.901, 9.701], [9.122, 5.737, 11.019], [0.72, 5.991, 9.107], [8.47, 1.491, 11.904], [2.497, 5.057, 12.647], [1.204, 9.704, 9.408], [8.161, 6.635, 11.966], [4.566, 9.791, 5.373], [4.319, 6.324, 6.033], [10.322, 5.088, 11.891], [1.727, 5.901, 10.357], [6.888, 4.439, 22.104], [9.476, 2.685, 23.202], [4.225, 9.688, 23.195], [4.911, 0.991, 16.694], [9.478, 9.685, 23.2], [8.329, 0.939, 23.628], [5.479, 6.186, 21.619], [2.758, 6.188, 21.815], [1.642, 4.438, 22.106], [5.147, 5.981, 19.567], [4.206, 4.268, 19.63], [0.601, 2.754, 19.43], [9.475, 6.184, 23.202], [5.52, 4.441, 23.578], [7.077, 5.397, 14.992], [1.481, 4.406, 20.053], [0.269, 7.94, 23.568], [1.137, 7.855, 19.87], [7.243, 9.73, 17.994], [1.642, 7.939, 22.098], [5.013, 7.598, 15.61], [8.328, 4.438, 23.63], [0.133, 4.616, 15.244], [0.268, 4.434, 23.576], [4.93, 9.391, 17.353], [1.57, 1.216, 19.986], [9.039, 5.694, 15.895], [1.724, 4.791, 16.438], [5.998, 2.601, 15.072], [6.891, 7.933, 22.1], [2.227, 8.578, 16.745], [2.755, 2.69, 21.818], [9.497, 6.995, 14.322], [7.909, 4.484, 17.188], [0.226, 6.31, 17.103], [0.23, 2.68, 21.62], [5.22, 2.584, 19.55], [8.009, 6.184, 21.808], [6.688, 7.889, 19.97], [5.476, 2.696, 21.619], [6.892, 0.938, 22.1], [2.755, 9.689, 21.807], [3.776, 7.537, 17.196], [5.518, 0.94, 23.567], [8.438, 0.896, 18.092], [5.678, 9.576, 19.343], [8.329, 7.931, 23.628], [1.253, 3.354, 17.63], [8.004, 2.69, 21.814], [3.078, 7.942, 23.625], [5.788, 2.698, 17.623], [4.226, 2.69, 23.205], [2.587, 5.989, 17.913], [1.639, 0.938, 22.101], [3.751, 4.688, 15.693], [3.078, 0.937, 23.626], [9.424, 5.577, 19.252], [0.227, 9.689, 21.614], [5.519, 7.939, 23.571], [5.989, 4.413, 16.307], [6.627, 8.647, 16.077], [3.078, 4.442, 23.635], [4.227, 6.189, 23.204], [0.881, 6.084, 19.153], [5.478, 9.684, 21.612], [4.198, 7.874, 19.225], [4.35, 0.848, 18.862], [6.793, 4.41, 19.866], [0.234, 6.184, 21.621], [6.783, 0.955, 19.882], [0.269, 0.933, 23.574], [8.001, 9.686, 21.818], [6.224, -0.0, 15.364], [3.382, 1.399, 15.761], [2.073, 9.809, 18.886], [1.099, 10.068, 12.42], [3.708, 3.015, 14.016], [0.033, 8.766, 16.017], [4.004, 5.459, 10.679], [8.306, 7.634, 16.634], [5.255, 6.622, 13.595], [7.136, 8.191, 13.986], [8.291, 4.319, 18.893], [8.387, 1.312, 16.211], [9.085, 2.684, 18.987], [8.949, 8.139, 19.216], [9.994, -0.247, 18.138], [5.515, 5.956, 17.628], [7.268, 1.354, 14.861]]}, "run_times": ["melt and quench of 2 cells with the learned potential PET-MAD, 64 runs (161 atoms): 2,512 to 5,317 s each on 4 vCPUs (AMD EPYC, Intel Xeon).", "r²SCAN relaxation, 128 runs (161 atoms): 124 to 1,238 s each on 16 vCPUs (AMD EPYC, Intel Xeon).", "HSE06 single point, 4 runs (161 atoms): 548 to 778 s each on 16 vCPUs (AMD EPYC, Intel Xeon)."]}